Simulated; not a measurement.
{"formula": "La2Ni4GaGe3", "space_group": "P-4m2", "property": "plasma frequency and Fermi velocity", "method": {"name": "r²SCAN", "program": "The DFT code and BoltzTraP2 26.3.1", "known_error": "In our tests on 28 metals, its plasma frequencies missed the measured ones by 13% in the median and were mostly too high, most of all in the magnets Fe and FeSn, at 1.7 and 2.6 times the measured."}, "notes": ["BoltzTraP2 interpolated the bands from 765 irreducible k-points. The sums over the Fermi surface are at 300 K, without spin–orbit coupling. The plasma frequency is Drude's, unscreened. All electrons are taken to have one mean free path λ, which isn't calculated. Correlations that make electrons heavier are left out."], "values": {"plasma_frequency_eV": 4.0, "rms_fermi_velocity_1e5_m_per_s": 3.86, "resistivity_times_mean_free_path_1e-16_ohm_m2": 12.8, "lowest_plasma_frequency_eV": 2.94, "highest_plasma_frequency_eV": 4.44, "resistivity_times_mean_free_path_along_best_axis_1e-16_ohm_m2": 10.2, "resistivity_times_mean_free_path_along_worst_axis_1e-16_ohm_m2": 26.9}, "structure": {"cell": {"a": 4.187, "c": 9.756}, "sites": [["La", "2g", 0, 0.5, 0.2478], ["Ni", "1a", 0, 0, 0], ["Ni", "1b", 0.5, 0.5, 0], ["Ni", "2g", 0, 0.5, 0.6278], ["Ga", "1c", 0.5, 0.5, 0.5], ["Ge", "1d", 0, 0, 0.5], ["Ge", "2g", 0, 0.5, 0.8763]], "relaxed_in": "r²SCAN", "starting_structure": "a calculated one from the Alexandria database"}, "ground_state": {"method": "r²SCAN", "program": "dft", "energy_above_hull_meV_per_atom": 0, "magnetic_order": "none"}, "notes_on_the_results": {"notes": ["The plasma frequency is 4.44 eV in the ab plane and 2.94 along c, with a root mean square of 4.00. On their own k-mesh, these sums have 0.70 states per eV and atom at the Fermi level.", "The resistivity times λ is 10.2 × 10⁻¹⁶ Ω m² in the ab plane and 26.9 along c, with a harmonic mean of 12.8."]}, "run_times": {"this_property": ["r²SCAN single point with band energies (10 atoms, 256 k-points, bands at 56 k-points): 25 s on 4 vCPUs (AMD EPYC).", "r²SCAN single point with band energies, 6 runs (10 atoms, 256 k-points): from 18 s (bands at 126 k-points) to 36 s (bands at 765 k-points) on 16 vCPUs (AMD EPYC), summing to 2.6 min.", "BoltzTraP2, band interpolation and Boltzmann transport, 4 runs (10 atoms): from 4 s (8 bands, 56 irreducible k-points) to 10 s (8 bands, 765 irreducible k-points) on 4 vCPUs (AMD EPYC), summing to 25 s.", "Together these used 44 vCPU-minutes."]}}